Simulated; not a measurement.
{"formula": "Ca3MgO4", "space_group": "Cmmm", "property": "point defect", "of": {"defect": "Ca on Mg's site"}, "method": {"name": "DD-RSH-CAM supercell at one k-point, with the atoms held where r²SCAN left them after a search in PBEsol, and corrected for its size", "program": "VASP 6.6.1, with our DFT code for the band gap and the permittivities, and pydefect 0.10.1 for the correction"}, "notes": ["Charges from +2 to −2 were calculated, in a supercell of 72 atoms whose images lie 9.9 Å apart. There, at one mean-value k-point, away from Γ, VASP relaxed 15 defect structures with PBEsol, and then, with r²SCAN, the best at each charge that the defect held. A relaxation stops, often at its first step in the second functional, once it is predicted to gain under 4 meV more in the first or 8 meV in the second, and that gain is counted. One that runs out of steps may have up to 50 meV left. The size correction (after Kumagai and Oba) uses a static permittivity of 16.3 to 19.0 by axis.", "An electron that might trap itself beside it wasn't sought. This Ca has no valence electron left to give once the defect's charge is 0, so at +2 the further holes are on the host's atoms. Only the nearest neighbours are listed, so longer bonds may be left out.", "In our tests on nine oxides of Zn, Cd or main-group metals, DD-RSH-CAM's gap was always wider than the measured one, by 0.7 eV on average. So this gap may be too wide, and levels may lie nearer one edge or both than is given.", "The remaining notes are on the crystal's structure and ground state.", "The gap in r²SCAN is typically 20 to 30% too narrow, by our tests."], "caution": "Some of these results are doubtful; see the notes after them.", "values": {"host_band_gap_eV": 7.31, "stable_charges": null, "transition_levels": [{"charges": "+2/0", "above_valence_band_eV": null, "below_conduction_band_eV": null}]}, "structure": {"cell": {"a": 6.602, "b": 9.329, "c": 3.302}, "sites": [["Ca", "2a", 0, 0, 0], ["Ca", "4f", 0.25, 0.25, 0.5], ["Mg", "2b", 0.5, 0, 0], ["O", "4h", 0.2641, 0, 0.5], ["O", "4i", 0, 0.2577, 0]], "relaxed_in": "r²SCAN", "starting_structure": "a calculated one from the Alexandria database"}, "ground_state": {"method": "r²SCAN", "program": "our DFT code", "energy_above_hull_meV_per_atom": 85, "magnetic_order": "none"}, "notes_on_the_results": {"notes": ["VASP then ran DD-RSH-CAM on three of the defect's structures and on the perfect cell, with the atoms held. Those are the states that were stable in r²SCAN or might become so, and the hybrid hasn't tested any other charge. The valence-band top is the perfect cell's highest level, moved by r²SCAN's step from its k-point to the true top, and the gap of 7.3 eV is DD-RSH-CAM's by our DFT code. DD-RSH-CAM's share of exact exchange falls from 100% at short range to 29% at long range, which is the inverse of the crystal's electronic permittivity, and is half way between at 0.3 Å.", "The study in r²SCAN has these doubts. A hole traps itself beside it by 0.19 eV, and in the perfect crystal by 0.32 eV, so the defect hardly binds it, and the energy and levels at a charge of +1 aren't counted. The hybrid ran only on its structures, so a level beside a charge of +1 isn't settled here either.", "As the Fermi level rises through the gap, the defect's charge seems to go from +2 to 0. (+2/0) isn't settled, and came out 0.82 eV above the valence-band top and 6.49 eV below the conduction-band bottom. It takes more than one electron at once, but there the charge +1 lies 0.08 eV higher, so near that a negative U isn't shown. No negative state was found to be stable in the gap.", "Counting from the valence-band top, the study from r²SCAN's energies, in HSE06's gap of 5.6 eV, has (+1/0) at 0.19 eV. That puts (+1/0) 5.42 eV below HSE06's conduction-band bottom. That study's energy at a charge of +1 isn't plain r²SCAN's, whose self-interaction tends to spread a carrier. The trapped hole's energy is taken from its orbital, as calculated in the same structure without that carrier. Not all of that study's levels are settled.", "At a charge of 0, it has 6 O at 2.38 Å, where Mg had 6 O at 2.27 Å. At a charge of +2, it has 6 O at 2.23 to 2.39 Å, where Mg had 6 O at 2.27 Å, and lies 0.3 Å off the site, and 2 O atoms have moved 0.8 Å off their sites, and two O have formed a bond of 1.55 Å.", "At a charge of +2, DD-RSH-CAM leaves a force of 1.1 eV/Å, net of any in the perfect cell, on an atom, so that state might gain up to some tenths of an eV by relaxing."], "on_the_method": {"known_error": "This sort of defect wasn't checked systematically, but donors' levels deeper than 0.1 eV were 0.4 eV from measured ones on average, and anion vacancies' 0.2 eV."}}, "run_times": {"this_property": ["Our DFT code, r²SCAN DFPT permittivity and Born charges with their ground state (8 atoms, 96 k-points, further k-points of its own for the field's response): 13 s on 4 vCPUs (AMD EPYC).", "Our DFT code, RPA@r²SCAN dielectric matrix at one q-point with its ground state (8 atoms, 9 k-points, 913 empty bands, 150 eV screening cutoff): 11 s on 16 vCPUs (AMD EPYC).", "Our DFT code, DD-RSH-CAM single point (8 atoms, 54 k-points): 13 s on 16 vCPUs (Intel Xeon).", "Our DFT code, DD-RSH-CAM's screened stand-in single point with band energies (8 atoms, 54 k-points, bands at 1 k-point): 15 s on 16 vCPUs (AMD EPYC).", "Our DFT code, r²SCAN single point (8 atoms, 96 k-points): 4 s on 4 vCPUs (AMD EPYC).", "Our DFT code, HSE06 single point with band energies (8 atoms, 54 k-points, bands at 1 k-point): 13 s on 16 vCPUs (AMD EPYC).", "Our DFT code, r²SCAN single point with band energies (8 atoms, 225 k-points, bands at 4 k-points): 6 s on 4 vCPUs (AMD EPYC).", "Our DFT code, r²SCAN DFPT Γ-point phonons, permittivity and Born charges with their ground state (8 atoms, 96 k-points, further k-points of its own for the field's response): 14 s on 16 vCPUs (AMD EPYC).", "pydefect, finite-size charge corrections, 17 runs: 2 to 7 s each on 4 vCPUs (AMD EPYC), summing to 50 s.", "Its runs, timed or not, include those on the perfect crystal, and the semilocal search for the defect's structures."]}}